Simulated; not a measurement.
{"formula": "Sm2Ti2O5S2", "space_group": "I4/mmm", "property": "each d shell's own U and V, and the gap and moments with them", "method": {"name": "linear response for U and V, starting from the crystal as relaxed in r²SCAN", "program": "dft", "settings": {"element": "Ti"}, "run_in": "PBEsol+U+V", "as_run": ["The DFT code calculated U and V by linear response in PBEsol, without spin and with no atom moved, and repeated that until they were self-consistent."], "by_quantity": ["band gap: PBEsol with its own U and V"], "in_general": "U, the repulsion within a d shell, and V, that with the ligands' p shells, come from their occupations' response to shifted levels, self-consistently in PBEsol, on the ground state's structure and magnetic order. A U belongs to its functional and orbitals, here the 2+ ions'. Gaps missed measured ones by 0.7 eV on average. A 3d oxide's valence top can be falsely O p, as in LiCoO₂. The DFT code calculates the states, their responses and each U and V. Our own scripts take means, gaps and orbitals' shares from its outputs, and the middle of any V that it gives only as a range.", "caveats": ["U and V are calculated, but the orbitals on which they act were chosen here partly for giving gaps nearer to some measured ones, perhaps including this crystal's.", "Our PAW files hold the 4f electrons of Sm in the core, as those of a trivalent ion, so its 4f moments and levels are left out unless a method treats that shell by name."]}, "notes": ["The DFT code calculated U and V by linear response in PBEsol, without spin and with no atom moved, and repeated that until they were self-consistent."], "values": {"mean_U_by_linear_response_in_eV": 6.14, "mean_V_to_the_ligands_by_linear_response_in_eV": 1.12, "band_gap_by_PBEsol+U+V_in_eV": 2.08, "largest_moment_of_an_atom_by_PBEsol+U+V_in_μB": 0, "d_share_of_the_valence-band_top_by_PBEsol+U+V_in_%": 0}, "structure": {"cell": {"a": 3.816, "c": 23.136}, "sites": [["Sm", "4e", 0, 0, 0.3344], ["Ti", "4e", 0, 0, 0.0776], ["O", "2a", 0, 0, 0], ["O", "8g", 0, 0.5, 0.0972], ["S", "4e", 0, 0, 0.2038]], "relaxed_in": "r²SCAN", "starting_structure": "a measured one from the Crystallography Open Database"}, "notes_on_the_results": {"notes": ["U: Ti 6.14 eV. V: Ti–O 1.64 eV at 1.80 Å and 1.25 eV at 1.96 Å; Ti–S 0.12 eV at 2.92 Å.", "Raising the d levels of one Ti atom drives electrons out of its shell at 0.339 per eV with the potential held, and at 0.121 once the other electrons have responded. U is roughly the difference of those two rates' reciprocals.", "Occupations of the natural d orbitals, out of 1: Ti, 1.94 electrons, 0.27 × 2, 0.16 × 2, 0.12 of each spin.", "Band gap: U and V give 2.08 eV, the same U alone gives 1.83 eV, and plain PBEsol gives 0.77 eV.", "Within 0.3 eV of the k-mesh's band edges, the valence band is 89% S p and 5% O p, and the conduction band 81% Ti d and 17% other orbitals. Here d is counted on the 2+ ions' orbitals, and the other orbitals are all the rest, such as s bands and the other cations' empty shells."]}, "run_times": {"this_calculation": ["PBEsol+U+V self-consistent Hubbard parameters by DFPT with ground states and bands (11 atoms, 25 k-points, 25-point q-mesh): 12 min on 4 vCPUs (Intel Xeon)."]}}